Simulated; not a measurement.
{"formula": "BiGaF6", "space_group": "R-3", "property": "surface energy and band edges", "of": {"face": "(0 1 -1 2)", "termination": "F, with 2 F at 1.17 Å beneath it as cut"}, "method": {"name": "r²SCAN on a slab, with HSE06 for the band edges that are marked so", "program": "dft", "known_error": "In our tests on ten faces, ionisation energies were on average 0.4 eV off in HSE06 and 0.8 in r²SCAN, and up to 1.1 and 1.7 too low (MgO), and seven faces' affinities 0.3 and 0.4 eV off on average, and up to 0.9 and 1.2; the surface energy is untested."}, "notes": ["The band edges are the crystal's own, and leave out the face's states in the gap.", "The cut breaks 6.6 Bi–F (2.28 Å) bonds per nm², for the two new faces together.", "The slab is bare and stoichiometric. A learned potential (PET-OMat) chose its cut and starting positions, from which r²SCAN relaxed it, with its middle held. A reconstruction may have been missed.", "The remaining notes are on the crystal's structure and ground state.", "Without spin–orbit coupling, the gap in r²SCAN of a compound of Pb, Bi or Po can be far wider than the real one, as it is in PbTe and Bi₂Te₃.", "With spin–orbit coupling a gap in r²SCAN is usually too narrow, so it needn't be nearer the real one than the gap without."], "caution": "Some of these results are doubtful; see the notes after them.", "structure": {"cell": {"a": 5.265, "c": 14.529}, "sites": [["Bi", "3a", 0, 0, 0], ["Ga", "3b", 0, 0, 0.5], ["F", "18f", 0.0048, 0.2946, 0.5758]], "relaxed_in": "r²SCAN", "starting_structure": "a calculated one from the Alexandria database", "slab": {"atoms": 40, "thickness_A": 19.3, "surface_cell": {"a": 5.27, "b": 5.72, "gamma": 90.0}}}, "values": {"surface_energy_J_per_m2": 0.38, "ionisation_energy_eV": 8.7, "electron_affinity_eV": 3.22, "ionisation_energy_hse06_eV": 9.35, "electron_affinity_hse06_eV": 2.91, "gap_at_face_eV": 5.28, "empty_surface_states_below_conduction_bottom_eV": 0.21, "tensile_surface_stress_averaged_over_directions_N_per_m": 1.1, "outer_atoms_move_out_from_slab_middle_A": {"F": -0.44}}, "ground_state": {"method": "r²SCAN", "program": "dft", "energy_above_hull_meV_per_atom": 40, "magnetic_order": "none"}, "notes_on_the_results": {"notes": ["The surface stress isn't converged with thickness: a thinner slab gives 0.7 N/m.", "The values leave out spin–orbit coupling, which takes the crystal's gap from 5.48 to 4.74 eV, and can move both band edges."]}, "run_times": {"this_property": ["The learned potential PET-OMat, first guess at the structure, which DFT may not use (8 atoms): 7 s on 4 vCPUs (Intel Xeon).", "The learned potential PET-OMat, screening and relaxations of candidate slabs, 3 runs (at most 128 atoms): from 63 s (1 face) to 11 min (14 faces) on 16 vCPUs (AMD EPYC), summing to 14 min.", "r²SCAN relaxation in a fixed cell, 6 runs (cell with vacuum): from 18 s (24 atoms, 12 k-points, 6 steps) to 49 s (32 atoms, 12 k-points, 10 steps) on 16 vCPUs (Intel Xeon), summing to 3.4 min.", "r²SCAN single point, 6 runs (cell with vacuum): from 12 s (24 atoms, 16 k-points) to 43 s (48 atoms, 12 k-points) on 16 vCPUs (Intel Xeon), summing to 2.4 min.", "r²SCAN single point, 5 runs: from 9 s (8 atoms, 112 k-points) to 33 s (32 atoms, 6 k-points, cell with vacuum) on 4 vCPUs (Intel Xeon), summing to 85 s.", "r²SCAN single point with band energies, 2 runs (cell with vacuum): 62 s (48 atoms, 12 k-points, bands at 29 k-points) and 70 s (40 atoms, 16 k-points, bands at 38 k-points) on 16 vCPUs (Intel Xeon).", "r²SCAN single point with band energies, 2 runs (8 atoms, bands at 1 k-point): 5 s (50 k-points) and 6 s (4×4×4 k-mesh) on 4 vCPUs (Intel Xeon).", "HSE06 single point with band energies (8 atoms, 50 k-points, bands at 2 k-points): 10 s on 16 vCPUs (AMD EPYC).", "HSE06 single point, 2 runs (cell with vacuum): 44 s (24 atoms, 9 k-points) and 90 s (32 atoms, 6 k-points) on 16 vCPUs (Intel Xeon).", "Together these used 6.5 vCPU-hours.", "These runs were for 4 cuts of its faces together."]}}